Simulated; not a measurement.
{"step": "CH3C* → CH2C* + H*", "face": "ZrSi₂(021)", "about": "Part of a network of reactions for the thermal atomic layer deposition of ZrSi2 on itself. The slab was cut from the crystal at rev-vdW-DF2's lattice (a = 3.698, b = 14.789, c = 3.674 Å), and is 8.9 Å thick, with its lowest 56% of atoms held and Si outermost. In rev-vdW-DF2 it had the lowest surface energy, by only 2.8%, of 36 endings of 9 low-index faces that aren't polar, each in its smallest cell, at chemical potentials midway between those of the film's equilibria with its two neighbouring solids. In rev-vdW-DF2's tests of this slab with Cl, CO and an adatom, a finer k-mesh than the energies' moved an energy of adsorption by up to 0.02 eV (1.3%), a wider cell (where the site was the same) by 0.03 eV (2.3%), and more held layers by 0.10 eV (7.1%), where the percentages are of those energies' mean size. By rev-vdW-DF2's static energies this ending would take up more Si even at the film's Si-poor limit, so a lone fragment here binds to a face that would probably be partly covered.", "method": "Plane-wave PAW DFT in our DFT code. rev-vdW-DF2 made the structures and vibrations, from starts that learned potentials proposed, and r²SCAN+rVV10, optB88-vdW and RPBE are single points on those structures. optB88-vdW is close kin to rev-vdW-DF2, so their agreement shows little, and RPBE has no dispersion, so it binds large fragments too weakly. A star marks what is adsorbed. Each fragment is alone in its cell on a clean face, where a film that grows is crowded and rough. Energies are electronic, with no zero-point energy unless they say so. The slab is Zr18Si36, with its lowest 30 atoms held, in a cell of 0.92 nm² by 25 Å, with a dipole correction. Its k-mesh is 2×2 shifted for structures and 3×3 for energies, which are extrapolated from a Gaussian smearing of 0.2 eV. Each energy had a search for lower electronic states. rev-vdW-DF2's also tested for a magnet, and the other methods have spin only where it found one. Wavenumbers are with the slab held still, so by the reduced mass the stretch of a bond to one of its atoms is too low, by up to about half where that atom is much the lighter. Reactants and products are each at their lowest found, and apart, from runs that aren't among those timed here. Atoms count as bonded within 1.22 times the sum of their covalent radii plus 0.1 Å, and hollows of different stacking aren't told apart.", "search": "The learned potential PET-MAD began 18 scans and 40 guesses with the bonds half made, and refined the lowest, which it also tried at 24 other places. Another learned potential climbed from 32 copies of the lowest tops. DFT tried 1 of the lowest paths, and a lower one may exist. Moves between sites and conformers are taken to be faster than the step. One calculator jumped between all these structures, which is the likely cause of any warning on its trajectory's energy.", "known_errors": ["Against 15 barriers of small molecules on Ru, Rh, Ir and NiAl, derived from measurements (three are those of functionals that match molecular beams, one of them RPBE), the mean absolute error was 0.41 eV (46% of the mean size) in rev-vdW-DF2, 0.50 (55%) in r²SCAN+rVV10, 0.35 (39%) in optB88-vdW and 0.16 (18%) in RPBE. On average rev-vdW-DF2 put the 7 from the gas 0.56 eV (77%) too low, the 5 splittings on the surface 0.29 eV (31%) too low and the 3 recombinations 0.28 eV (22%) too high. In rev-vdW-DF2, 29 differences between them of over 0.2 eV (0.87 on average) were 58% off, and 86% had the right sign. So rev-vdW-DF2 missed our pass mark (0.2 eV and 25%, with differences under 50% off and 85% right in sign). RPBE met it. Trends between faces are barely tested. No measured case had a halogen, a precursor or a large ligand, or was on Mo or a silicide.", "A random 162 steps were searched again on PET-MAD alone, about three times as hard and from another seed. In rev-vdW-DF2 its top was over 0.1 eV lower (about 14% of a typical barrier) in 24, and that much higher in 11. Only 10 of the lower ones were converged saddles that lead to the products, and those were at most 0.5 eV lower.", "As a test of the program alone, VASP made r²SCAN+rVV10 single points on the same structures for 1099 steps of smaller fragments without spin. Its barriers differed from our DFT code's by a mean 0.004 eV (0.6% of their mean size), and by at most 0.03."], "outcome": "The top is a saddle that was converged on DFT's forces, with a negative curvature along its mode. DFT relaxations from its two sides gave the structures before and after it. Those could stop at 0.05 eV/Å, so either may be a shelf and no true minimum.", "top_above_the_reactants_eV": {"rev-vdW-DF2": 0.81, "r²SCAN+rVV10": 0.92, "optB88-vdW": 0.83, "RPBE": 1.03, "range": "0.22 eV, 25% of their mean size (0.11 eV without RPBE)"}, "reaction_energy_eV": {"rev-vdW-DF2": 0.16, "r²SCAN+rVV10": 0.22, "optB88-vdW": 0.15, "RPBE": 0.39, "range": "0.24 eV, 104% of their mean size (0.07 eV without RPBE)", "signs": "agree"}, "rates": {"about": "By transition-state theory, at kT/h over the highest in free energy of the top and the two sides, with no tunnelling, diffusion or count of equivalent paths. Where two fragments meet, a constant is per site, and is to be multiplied by both coverages. The adsorbate's atoms vibrate harmonically on a rigid slab, with imaginary modes and those under 50 cm⁻¹ raised to that, which understates the entropy of what is loosely bound.", "°C": [200, 300, 400], "forward": {"rev-vdW-DF2_zero_point_change_to_the_top_eV": -0.14, "rev-vdW-DF2_prefactor_over_the_top_at_300_°C_per_s": "7.1e+11", "log10_rate_constant_per_s": {"rev-vdW-DF2": [4.7, 6.0, 6.9], "r²SCAN+rVV10": [3.5, 5.0, 6.0], "optB88-vdW": [4.4, 5.7, 6.7], "RPBE": [2.3, 4.0, 5.2], "range": [2.4, 2.0, 1.7], "range_without_RPBE": [1.2, 1.0, 0.9]}}, "backward": {"rev-vdW-DF2_zero_point_change_to_the_top_eV": -0.02, "rev-vdW-DF2_prefactor_over_the_top_at_300_°C_per_s": "5.5e+12", "log10_rate_constant_per_s": {"rev-vdW-DF2": [6.1, 7.3, 8.1], "r²SCAN+rVV10": [5.5, 6.8, 7.7], "optB88-vdW": [5.7, 7.0, 7.8], "RPBE": [6.2, 7.3, 8.2], "range": [0.7, 0.5, 0.5], "range_without_RPBE": [0.6, 0.5, 0.4]}}}, "in_rev-vdW-DF2": {"apart": {"CH3C*": "C to 2 Si and 2 Zr", "CH2C*": "C to 1 Si and 2 Zr; C to 1 Zr", "H*": "H to 1 Si and 1 Zr"}, "along_the_path": {"before": {"eV_against_the_top_on_the_structures_mesh": -0.29, "parting_C2–H3_Å": 1.14, "bonded": "C to 1 Si and 2 Zr; C to 1 Zr"}, "top": {"eV_against_the_top_on_the_structures_mesh": 0.0, "parting_C2–H3_Å": 1.46, "bonded": "C to 1 Si and 2 Zr; C to 1 Zr; H to 1 Si and 1 Zr"}, "after": {"eV_against_the_top_on_the_structures_mesh": -0.3, "parting_C2–H3_Å": 2.33, "bonded": "C to 1 Si and 2 Zr; C to 1 Zr; H to 1 Si and 1 Zr"}}, "at_the_top": {"bonds_to_the_slab_Å": {"C1–Si(s)": [1.83], "C1–Zr(s)": [2.31, 2.4], "C2–Zr(s)": [2.65], "H3–Si(s)": [1.87], "H3–Zr(s)": [2.11]}, "own_bonds_Å": {"C1–C2": 1.42, "C2–H4": 1.1, "C2–H5": 1.1}, "bader_charge_e": -1.52, "bader_charges_e": {"C1": -1.31, "C2": -0.11, "H3": -0.2, "H4": 0.04, "H5": 0.05}, "work_function_eV": {"clean": 4.95, "with_it": 4.56}, "d_band_centre_of_the_bonded_atoms_when_clean_eV": 1.31, "largest_move_of_a_slab_atom_Å": 0.25, "wavenumbers_cm-1": "923i 192 290 349 420 498 563 970 1039 1071 1256 1352 1416 2941 3007", "structure_Å": "C1 0.00 0.00 0.50; C2 0.21 -1.10 1.37; H3 0.40 -2.32 0.59; H4 -0.57 -1.40 2.09; H5 1.23 -1.25 1.74; Zr(s) -0.80 -1.68 -1.02; Zr(s) 1.19 1.28 -1.02; Si(s) -1.53 0.93 0.10; Si(s) 1.45 -3.30 -0.60"}}, "run_times": ["a search for a fragment's poses with the learned potential PET-MAD (59 atoms): 135 s on 16 vCPUs (Intel Xeon).", "a search for a step's saddles with the learned potential PET-MAD (59 atoms): 431 s on 16 vCPUs (AMD EPYC).", "rev-vdW-DF2 search for a saddle and its ends in our DFT code, with the learned potential PET-MAD choosing the steps (59 atoms): 253 s on 16 vCPUs (AMD EPYC).", "rev-vdW-DF2 relaxation of a slab in our DFT code (54 atoms): 18 s on 16 vCPUs (AMD EPYC).", "rev-vdW-DF2 single point on a slab in our DFT code, with a search for lower electronic states, 3 runs (54 to 59 atoms): 11 to 156 s each on 16 vCPUs (AMD EPYC).", "r²SCAN+rVV10 single point on a slab in our DFT code, with a search for lower electronic states, 2 runs (54 to 59 atoms): 105 to 113 s each on 16 vCPUs (Intel Xeon).", "optB88-vdW single point on a slab in our DFT code, with a search for lower electronic states, 2 runs (54 to 59 atoms): 38 to 50 s each on 16 vCPUs (AMD EPYC, Intel Xeon).", "RPBE single point on a slab in our DFT code, with a search for lower electronic states, 2 runs (54 to 59 atoms): 16 to 21 s each on 16 vCPUs (AMD EPYC).", "searches for saddles and their ends with a learned potential, and not DFT (59 atoms): 15 s on one shared H100.", "rev-vdW-DF2 force constants of an adsorbate by finite differences in our DFT code (59 atoms): 490 s on 16 vCPUs (Intel Xeon)."]}